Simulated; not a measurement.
{"formula": "PdPt7Bi2P2", "space_group": "I4/mmm", "property": "relaxed structure and formation energy", "method": {"name": "r²SCAN", "program": "dft", "known_error": "On compounds other than oxides and halides in our tests, it missed measured formation enthalpies by 0.06 eV per atom and volumes by 1.6% on average. Its competing phases and elements may have used any of our builds. Put on one zero, their energies agreed within 0.13 meV per atom in nine of ten, but about one magnetic run in fifty ended in another state."}, "notes": ["A learned potential took the relaxation's first steps, and DFT finished it. No distortion of lower symmetry was looked for, except any that an order of spins or orbitals brings, so the crystal may be unstable against one.", "The values with spin–orbit coupling rest on a further run, with no atom moved. All the others leave it out. In our tests on four compounds of Pb, formation energies lay 0.12 eV per atom below measured enthalpies on average without the coupling, and 0.03 below with it.", "The hull is built from a list of measured and predicted phases of these elements, in the same method. Most of those were relaxed by a learned potential and then loosely by DFT, which in a few left the potential's cell as it was.", "In our tests the cohesive energies of 22 transition metals missed by 0.4 eV per atom on average, and a compound carries its elements' errors in proportion.", "Without spin–orbit coupling, which lowers free atoms of Tl, Pb, Bi and Po, the cohesive energy is too high.", "The states at the Fermi level are averaged over about 0.1 eV.", "A label such as Pt1 counts that element's sites, in the structure's order.", "Our list of phases has no other structure of this formula, so none was compared."], "structure": {"cell": {"a": 3.927, "c": 29.247}, "sites": [["Pd", "2a", 0, 0, 0], ["Pt", "2b", 0, 0, 0.5], ["Pt", "4e", 0, 0, 0.3074], ["Pt", "8g", 0, 0.5, 0.0707], ["Bi", "4e", 0, 0, 0.21], ["P", "4e", 0, 0, 0.3853]], "relaxed_in": "r²SCAN", "before_relaxation": {"source": "a calculated one from the Alexandria database", "space_group": "I4/mmm", "cell": {"a": 3.955, "c": 29.551}, "sites": [["Pd", "2a", 0, 0, 0], ["Pt", "2b", 0, 0, 0.5], ["Pt", "4e", 0, 0, 0.3077], ["Pt", "8g", 0, 0.5, 0.0706], ["Bi", "4e", 0, 0, 0.2102], ["P", "4e", 0, 0, 0.3853]]}}, "values": {"formation_energy_eV_per_atom": -0.342, "energy_above_hull_meV_per_atom": 24, "cohesive_energy_eV_per_atom": 4.94, "band_gap_eV": 0.0, "states_at_fermi_level_per_eV_per_atom": 0.52, "unenhanced_sommerfeld_coefficient_mJ_per_K2_per_mol_of_atoms": 1.24, "density_g_per_cm3": 14.37, "volume_Å3_per_atom": 18.8, "magnetic_order": "none", "formation_energy_with_spin_orbit_eV_per_atom": -0.294, "band_gap_with_spin_orbit_eV": 0.0, "states_at_fermi_level_with_spin_orbit_per_eV_per_atom": 0.54, "dimensions_of_bonding": 3, "is_polar": false, "nearest_neighbours_Å": {"Pt–P": 2.28, "Pd–Pt": 2.78, "Pt–Bi": 2.82}, "neighbours": {"Pd": "12 Pt (4 at 2.78 and 8 at 2.85 Å) [cuboctahedron]", "Pt1": "4 Pd at 2.78 Å and 8 Pt at 2.85 Å [cuboctahedron]", "Pt2": "1 P at 2.28 Å and 5 Bi (4 at 2.82 and 1 at 2.85 Å)", "Pt3": "2 P at 2.35 Å (114° apart), 6 Pt (4 at 2.78 and 2 at 2.85 Å) and 2 Pd at 2.85 Å", "Bi": "5 Pt (4 at 2.82 and 1 at 2.85 Å) [square pyramid]", "P": "5 Pt (1 at 2.28 and 4 at 2.35 Å)"}, "shortest_distances_of_other_pairs_Å": {"Bi–Bi": 3.63, "Pd–Pd": 3.93}, "lowest_mixture_of_other_formulas": [{"formula": "Pt5P2", "space_group": "C2/c", "share_of_atoms": 0.486, "formation_energy_eV_per_atom": -0.445, "structure_is_from": "the Materials Project"}, {"formula": "PtBi", "space_group": "P6_3/mmc", "share_of_atoms": 0.333, "formation_energy_eV_per_atom": -0.277, "structure_is_from": "the Materials Project"}, {"formula": "Pd3PtP", "space_group": "C2/m", "share_of_atoms": 0.139, "formation_energy_eV_per_atom": -0.413, "structure_is_from": "Alexandria"}, {"formula": "Pt", "share_of_atoms": 0.042}], "energy_above_that_mixture_meV_per_atom": 24}, "notes_on_the_results": {"notes": ["The formation energy is relative to fcc Pd (ferromagnetic in r²SCAN, unlike the real metal; the moments lower that metal by about 10 meV per Pd atom), fcc Pt, rhombohedral Bi and black P (measured enthalpies usually start from red P or else from white P, which lies higher).", "No lower state came from starting with parallel or opposed spins."]}, "run_times": {"relaxation_and_ground_state": ["The learned potential PET-MAD, first guess at the structure, which DFT may not use (12 atoms): 19 s on 4 vCPUs (AMD EPYC).", "r²SCAN single point, 7 runs (12 atoms): from 10 s (200 k-points, light settings) to 27 s (400 k-points) on 4 vCPUs, summing to 2.1 min.", "r²SCAN single point, 3 runs (24 atoms, 100 k-points, spin-polarised, light settings): 17 to 26 s each on 16 vCPUs (AMD EPYC), summing to 67 s.", "r²SCAN relaxation (12 atoms, 200 k-points, 5 steps): 11 s on 16 vCPUs (AMD EPYC).", "r²SCAN single point with band energies (12 atoms, 200 k-points, bands at 119 k-points): 14 s on 16 vCPUs (AMD EPYC).", "r²SCAN single point with density of states (12 atoms, 81 k-points, 648-point k-mesh for the density of states): 23 s on 4 vCPUs (AMD EPYC).", "r²SCAN+SOC single point with density of states (12 atoms, 81 k-points, 648-point k-mesh for the density of states): 28 s on 16 vCPUs (AMD EPYC).", "Together these used 43 vCPU-minutes."]}}